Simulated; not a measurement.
{"material": "β-Ga₂O₃/β-AlGaO₃ on β-AlGaO₃(010)", "family": "junctions of β-Ga₂O₃'s alloys", "design": {"substrate": "beta-AlGaO3", "face": "010", "first": "beta-Ga2O3", "second": "beta-AlGaO3"}, "junction": "β-Ga₂O₃/β-AlGaO₃ on β-AlGaO₃(010)", "structure": "β-gallia", "substrate": "β-AlGaO₃", "face": "(010)", "method": {"program": "dft", "version": "0.2.0 for most permittivities and relaxations of superlattices", "settings": "PAW at 520 eV. Each layer is relaxed in r²SCAN as a strained bulk crystal. Its band edges are those of a dielectric-dependent hybrid, which is PBE0 with its share of exact exchange set once to the inverse of the layer's electronic permittivity in r²SCAN. r²SCAN adds the shifts from a finer k-mesh and from spin–orbit coupling. The potentials at the atoms of an r²SCAN superlattice line up the two layers, whose middles are held while the interfaces relax, and the barriers are the mean of its two interfaces'."}, "check_against_measurements": {"summary": "The barrier for electrons was compared with 10 measured junctions of β-(Al,Ga)₂O₃ on β-Ga₂O₃ (Bhuiyan et al., 2020, 2021 and 2023; Wakabayashi et al., 2018), each a valence offset from photoemission plus measured gaps, with up to 52% Al, which was rounded to eighths. Its mean error was 0.07 eV in a value and 0.12 eV in a change between two junctions, but nine of the ten come from one laboratory and are uncertain by 0.15 to 0.2 eV, and four are on (100), which isn't offered here since its calculated value depends by up to 0.2 eV on where the alloy's cell is cut. The barrier for holes, on which the type of alignment rests, failed its check, and the face's effect, alloys with In or more Al, other substrates and the gaps are unchecked.", "properties": {"barrier for electrons": {"bar": "met", "least_change_taken_as_resolved": "0.2 eV"}}, "failed": {"barrier for holes": "an error in a change of 0.133 eV, against a bar of 0.06 and 0.125 for predicting no change"}}, "warnings": "An alloy is one small ordered cell, the interfaces are undoped, and the atoms don't vibrate. Whether a layer could be grown, or would relax its strain, separate or take another structure, is untested.", "definitions": "The barrier for electrons is the second layer's conduction edge less the first's, and that for holes is the first's valence edge less the second's. Of the four methods, the last is the result, and the only one that the check against measurements speaks of. The substrate only sets the lattice in the plane. Strain is positive under tension, against a lattice that in an alloy is interpolated linearly between calculated ones.", "barriers_from_the_first_layer_into_the_second_eV": {"r²SCAN": {"electrons": 1.059, "holes": -0.262}, "HSE06": {"electrons": 1.017, "holes": -0.218}, "dielectric-dependent hybrid": {"electrons": 1.153, "holes": 0.018}, "that hybrid with spin–orbit coupling": {"electrons": 1.153, "holes": 0.018}}, "calculated_alignment": "between straddling and staggered, as one barrier is under 0.1 eV", "layers": [{"material": "β-Ga₂O₃", "is_an_ordered_model_of_an_alloy": false, "strains_along_the_cell_vectors_in_the_plane_percent": [-1.64, -1.82], "principal_strains_in_the_plane_percent": [-1.89, -1.61], "strain_along_the_growth_percent": 1.13, "mean_bonds_A": {"Ga–O": 1.986, "Ga–O in tetrahedra": 1.833}, "electronic_permittivity_r2scan": 3.74, "share_of_exact_exchange": 0.267, "orbitals_of_the_edges_r2scan": {"valence": {"O 2p": 0.985, "Ga 3d": 0.013}, "conduction": {"O 2s": 0.325, "O 2p": 0.012, "Ga 4s": 0.657, "Ga 4p": 0.005}}, "gap_eV": {"r²SCAN": 3.189, "HSE06": 4.34, "dielectric-dependent hybrid": 5.233, "that hybrid with spin–orbit coupling": 5.234}, "structure_before_relaxing_A": {"symbols": ["O", "O", "O", "O", "O", "O", "O", "O", "O", "O", "O", "O", "Ga", "Ga", "Ga", "Ga", "Ga", "Ga", "Ga", "Ga"], "cell": [[5.714, 0.0, 0.0], [-2.896094, 11.677226, 0.0], [0.0, 0.0, 3.071416]], "positions": [[0.150684, 1.926742, 0.0], [2.715958, 2.02016, 0.0], [0.032035, 5.791904, 0.0], [2.78587, 5.885322, 0.0], [0.101948, 9.657066, 0.0], [2.667221, 9.750483, 0.0], [4.233918, 0.046709, 1.535708], [1.549995, 3.818453, 1.535708], [4.115268, 3.911871, 1.535708], [-1.297363, 7.765355, 1.535708], [1.267911, 7.858773, 1.535708], [-1.416012, 11.630517, 1.535708], [2.935132, 3.970257, 0.0], [-0.117226, 7.706969, 0.0], [1.330821, 1.868356, 1.535708], [1.487085, 9.80887, 1.535708], [4.281982, 1.05095, 0.0], [-1.464076, 10.626275, 0.0], [-0.016029, 4.787663, 1.535708], [2.833934, 6.889563, 1.535708]]}, "structure_after_relaxing_A": {"symbols": ["O", "O", "O", "O", "O", "O", "O", "O", "O", "O", "O", "O", "Ga", "Ga", "Ga", "Ga", "Ga", "Ga", "Ga", "Ga"], "cell": [[5.714, 0.0, 0.0], [-2.896094, 11.677226, 0.0], [0.0, 0.0, 3.073483]], "positions": [[0.141374, 1.946877, -0.0], [2.70448, 2.01182, -0.0], [0.015856, 5.795228, -0.0], [2.802049, 5.881997, -0.0], [0.113426, 9.665405, -0.0], [2.676532, 9.730349, -0.0], [4.250096, 0.043385, 1.536741], [1.561473, 3.826792, 1.536741], [4.124579, 3.891736, 1.536741], [-1.306673, 7.78549, 1.536741], [1.256432, 7.850433, 1.536741], [-1.432191, 11.633841, 1.536741], [2.944127, 3.973445, -0.0], [-0.126221, 7.703781, -0.0], [1.321826, 1.865168, 1.536741], [1.49608, 9.812058, 1.536741], [4.277087, 1.045911, -0.0], [-1.459182, 10.631315, 0.0], [-0.011134, 4.792702, 1.536741], [2.82904, 6.884524, 1.536741]]}}, {"material": "β-AlGaO₃", "is_an_ordered_model_of_an_alloy": true, "strains_along_the_cell_vectors_in_the_plane_percent": [0.0, 0.0], "principal_strains_in_the_plane_percent": [-0.0, 0.0], "strain_along_the_growth_percent": -0.76, "mean_bonds_A": {"Al–O": 1.927, "Ga–O in tetrahedra": 1.84}, "electronic_permittivity_r2scan": 3.34, "share_of_exact_exchange": 0.3, "orbitals_of_the_edges_r2scan": {"valence": {"O 2p": 0.981, "Ga 4p": 0.007}, "conduction": {"O 2s": 0.31, "O 2p": 0.059, "Al 3s": 0.195, "Ga 4s": 0.426, "Ga 4p": 0.009}}, "gap_eV": {"r²SCAN": 3.986, "HSE06": 5.139, "dielectric-dependent hybrid": 6.405, "that hybrid with spin–orbit coupling": 6.405}, "structure_before_relaxing_A": {"symbols": ["O", "O", "O", "O", "O", "O", "O", "O", "O", "O", "O", "O", "Al", "Al", "Al", "Al", "Ga", "Ga", "Ga", "Ga"], "cell": [[5.714, 0.0, 0.0], [-2.896094, 11.677226, 0.0], [0.0, 0.0, 2.974]], "positions": [[0.150684, 1.926742, 0.0], [2.715958, 2.02016, 0.0], [0.032035, 5.791904, 0.0], [2.78587, 5.885322, 0.0], [0.101948, 9.657066, 0.0], [2.667221, 9.750483, 0.0], [4.233918, 0.046709, 1.487], [1.549995, 3.818453, 1.487], [4.115268, 3.911871, 1.487], [-1.297363, 7.765355, 1.487], [1.267911, 7.858773, 1.487], [-1.416012, 11.630517, 1.487], [2.935132, 3.970257, 0.0], [-0.117226, 7.706969, 0.0], [1.330821, 1.868356, 1.487], [1.487085, 9.80887, 1.487], [4.281982, 1.05095, 0.0], [-1.464076, 10.626275, 0.0], [-0.016029, 4.787663, 1.487], [2.833934, 6.889563, 1.487]]}, "structure_after_relaxing_A": {"symbols": ["O", "O", "O", "O", "O", "O", "O", "O", "O", "O", "O", "O", "Al", "Al", "Al", "Al", "Ga", "Ga", "Ga", "Ga"], "cell": [[5.714, 0.0, 0.0], [-2.896094, 11.677226, 0.0], [0.0, 0.0, 2.9515]], "positions": [[0.190541, 1.925384, -0.0], [2.701539, 2.04599, 0.0], [0.028913, 5.857295, -0.0], [2.788993, 5.81993, 0.0], [0.116366, 9.631236, -0.0], [2.627364, 9.751842, -0.0], [4.23704, -0.018682, 1.47575], [1.564414, 3.792623, 1.47575], [4.075411, 3.913229, 1.47575], [-1.257506, 7.763997, 1.47575], [1.253492, 7.884603, 1.47575], [-1.419134, 11.695908, 1.47575], [2.910021, 3.966906, -0.0], [-0.092116, 7.71032, 0.0], [1.355932, 1.871707, 1.47575], [1.461974, 9.805519, 1.47575], [4.291152, 1.06268, 0.0], [-1.473246, 10.614546, -0.0], [-0.025199, 4.775933, 1.47575], [2.843104, 6.901293, 1.47575]]}}], "superlattice": {"thicknesses_A": {"β-AlGaO₃": 10.3, "β-Ga₂O₃": 10.8}, "atoms_held": [2, 5, 9, 12, 16, 19, 22, 25, 29, 32, 36, 39, 44, 47, 50, 53, 58, 61, 64, 67, 71, 74, 78, 81, 85, 88, 93, 96, 100, 103, 107, 110, 113, 116, 121, 124, 127, 130, 135, 138], "structure_before_relaxing_A": {"symbols": ["O", "O", "O", "O", "O", "O", "O", "O", "O", "O", "O", "O", "O", "O", "O", "O", "O", "O", "O", "O", "O", "O", "O", "O", "O", "O", "O", "O", "O", "O", "O", "O", "O", "O", "O", "O", "O", "O", "O", "O", "O", "O", "Al", "Al", "Al", "Al", "Al", "Al", "Al", "Al", "Al", "Al", "Al", "Al", "Al", "Al", "Ga", "Ga", "Ga", "Ga", "Ga", "Ga", "Ga", "Ga", "Ga", "Ga", "Ga", "Ga", "Ga", "Ga", "O", "O", "O", "O", "O", "O", "O", "O", "O", "O", "O", "O", "O", "O", "O", "O", "O", "O", "O", "O", "O", "O", "O", "O", "O", "O", "O", "O", "O", "O", "O", "O", "O", "O", "O", "O", "O", "O", "O", "O", "O", "O", "Ga", "Ga", "Ga", "Ga", "Ga", "Ga", "Ga", "Ga", "Ga", "Ga", "Ga", "Ga", "Ga", "Ga", "Ga", "Ga", "Ga", "Ga", "Ga", "Ga", "Ga", "Ga", "Ga", "Ga", "Ga", "Ga", "Ga", "Ga"], "cell": [[5.714, 0.0, 0.0], [-2.896094, 11.677226, 0.0], [0.0, 0.0, 21.08744]], "positions": [[0.190541, 1.925384, 0.0], [0.190541, 1.925384, 2.9515], [0.190541, 1.925384, 5.903], [0.190541, 1.925384, 8.8545], [2.701539, 2.04599, 2.9515], [2.701539, 2.04599, 5.903], [2.701539, 2.04599, 8.8545], [0.028913, 5.857295, 0.0], [0.028913, 5.857295, 2.9515], [0.028913, 5.857295, 5.903], [0.028913, 5.857295, 8.8545], [2.788993, 5.81993, 2.9515], [2.788993, 5.81993, 5.903], [2.788993, 5.81993, 8.8545], [0.116366, 9.631236, 0.0], [0.116366, 9.631236, 2.9515], [0.116366, 9.631236, 5.903], [0.116366, 9.631236, 8.8545], [2.627364, 9.751842, 2.9515], [2.627364, 9.751842, 5.903], [2.627364, 9.751842, 8.8545], [1.340946, 11.658544, 1.47575], [1.340946, 11.658544, 4.42725], [1.340946, 11.658544, 7.37875], [1.564414, 3.792623, 1.47575], [1.564414, 3.792623, 4.42725], [1.564414, 3.792623, 7.37875], [1.564414, 3.792623, 10.33025], [4.075411, 3.913229, 1.47575], [4.075411, 3.913229, 4.42725], [4.075411, 3.913229, 7.37875], [-1.257506, 7.763997, 1.47575], [-1.257506, 7.763997, 4.42725], [-1.257506, 7.763997, 7.37875], [-1.257506, 7.763997, 10.33025], [1.253492, 7.884603, 1.47575], [1.253492, 7.884603, 4.42725], [1.253492, 7.884603, 7.37875], [1.47696, 0.018682, 1.47575], [1.47696, 0.018682, 4.42725], [1.47696, 0.018682, 7.37875], [1.47696, 0.018682, 10.33025], [2.910021, 3.966906, 0.0], [2.910021, 3.966906, 2.9515], [2.910021, 3.966906, 5.903], [2.910021, 3.966906, 8.8545], [-0.092116, 7.71032, 2.9515], [-0.092116, 7.71032, 5.903], [-0.092116, 7.71032, 8.8545], [1.355932, 1.871707, 1.47575], [1.355932, 1.871707, 4.42725], [1.355932, 1.871707, 7.37875], [1.461974, 9.805519, 1.47575], [1.461974, 9.805519, 4.42725], [1.461974, 9.805519, 7.37875], [1.461974, 9.805519, 10.33025], [4.291152, 1.06268, 0.0], [4.291152, 1.06268, 2.9515], [4.291152, 1.06268, 5.903], [4.291152, 1.06268, 8.8545], [-1.473246, 10.614546, 2.9515], [-1.473246, 10.614546, 5.903], [-1.473246, 10.614546, 8.8545], [-0.025199, 4.775933, 1.47575], [-0.025199, 4.775933, 4.42725], [-0.025199, 4.775933, 7.37875], [2.843104, 6.901293, 1.47575], [2.843104, 6.901293, 4.42725], [2.843104, 6.901293, 7.37875], [2.843104, 6.901293, 10.33025], [0.141374, 1.946877, 11.866992], [0.141374, 1.946877, 14.940475], [0.141374, 1.946877, 18.013958], [2.70448, 2.01182, 11.866992], [2.70448, 2.01182, 14.940475], [2.70448, 2.01182, 18.013958], [2.70448, 2.01182, 0.0], [0.015856, 5.795228, 11.866992], [0.015856, 5.795228, 14.940475], [0.015856, 5.795228, 18.013958], [2.802049, 5.881997, 11.866992], [2.802049, 5.881997, 14.940475], [2.802049, 5.881997, 18.013958], [2.802049, 5.881997, 0.0], [0.113426, 9.665405, 11.866992], [0.113426, 9.665405, 14.940475], [0.113426, 9.665405, 18.013958], [2.676532, 9.730349, 11.866992], [2.676532, 9.730349, 14.940475], [2.676532, 9.730349, 18.013958], [2.676532, 9.730349, 0.0], [4.250096, 0.043385, 10.33025], [4.250096, 0.043385, 13.403733], [4.250096, 0.043385, 16.477216], [4.250096, 0.043385, 19.550699], [1.561473, 3.826792, 13.403733], [1.561473, 3.826792, 16.477216], [1.561473, 3.826792, 19.550699], [4.124579, 3.891736, 10.33025], [4.124579, 3.891736, 13.403733], [4.124579, 3.891736, 16.477216], [4.124579, 3.891736, 19.550699], [-1.306673, 7.78549, 13.403733], [-1.306673, 7.78549, 16.477216], [-1.306673, 7.78549, 19.550699], [1.256432, 7.850433, 10.33025], [1.256432, 7.850433, 13.403733], [1.256432, 7.850433, 16.477216], [1.256432, 7.850433, 19.550699], [-1.432191, 11.633841, 13.403733], [-1.432191, 11.633841, 16.477216], [-1.432191, 11.633841, 19.550699], [2.944127, 3.973445, 11.866992], [2.944127, 3.973445, 14.940475], [2.944127, 3.973445, 18.013958], [-0.126221, 7.703781, 11.866992], [-0.126221, 7.703781, 14.940475], [-0.126221, 7.703781, 18.013958], [-0.126221, 7.703781, 0.0], [1.321826, 1.865168, 10.33025], [1.321826, 1.865168, 13.403733], [1.321826, 1.865168, 16.477216], [1.321826, 1.865168, 19.550699], [1.49608, 9.812058, 13.403733], [1.49608, 9.812058, 16.477216], [1.49608, 9.812058, 19.550699], [4.277087, 1.045911, 11.866992], [4.277087, 1.045911, 14.940475], [4.277087, 1.045911, 18.013958], [-1.459182, 10.631315, 11.866992], [-1.459182, 10.631315, 14.940475], [-1.459182, 10.631315, 18.013958], [-1.459182, 10.631315, 0.0], [-0.011134, 4.792702, 10.33025], [-0.011134, 4.792702, 13.403733], [-0.011134, 4.792702, 16.477216], [-0.011134, 4.792702, 19.550699], [2.82904, 6.884524, 13.403733], [2.82904, 6.884524, 16.477216], [2.82904, 6.884524, 19.550699]]}, "structure_after_relaxing_A": {"symbols": ["O", "O", "O", "O", "O", "O", "O", "O", "O", "O", "O", "O", "O", "O", "O", "O", "O", "O", "O", "O", "O", "O", "O", "O", "O", "O", "O", "O", "O", "O", "O", "O", "O", "O", "O", "O", "O", "O", "O", "O", "O", "O", "Al", "Al", "Al", "Al", "Al", "Al", "Al", "Al", "Al", "Al", "Al", "Al", "Al", "Al", "Ga", "Ga", "Ga", "Ga", "Ga", "Ga", "Ga", "Ga", "Ga", "Ga", "Ga", "Ga", "Ga", "Ga", "O", "O", "O", "O", "O", "O", "O", "O", "O", "O", "O", "O", "O", "O", "O", "O", "O", "O", "O", "O", "O", "O", "O", "O", "O", "O", "O", "O", "O", "O", "O", "O", "O", "O", "O", "O", "O", "O", "O", "O", "O", "O", "Ga", "Ga", "Ga", "Ga", "Ga", "Ga", "Ga", "Ga", "Ga", "Ga", "Ga", "Ga", "Ga", "Ga", "Ga", "Ga", "Ga", "Ga", "Ga", "Ga", "Ga", "Ga", "Ga", "Ga", "Ga", "Ga", "Ga", "Ga"], "cell": [[5.714, 0.0, 0.0], [-2.896094, 11.677226, 0.0], [0.0, 0.0, 21.08744]], "positions": [[0.169785, 1.929546, 0.02755], [0.191571, 1.923592, 2.950954], [0.190541, 1.925384, 5.903], [0.156834, 1.925119, 8.806791], [2.703722, 2.045068, 2.950951], [2.701539, 2.04599, 5.903], [2.7134, 2.048984, 8.816117], [0.023385, 5.802314, -0.040975], [0.026751, 5.848672, 2.941709], [0.028913, 5.857295, 5.903], [0.03364, 5.86398, 8.868346], [2.780197, 5.813143, 2.952464], [2.788993, 5.81993, 5.903], [2.791552, 5.821648, 8.87074], [0.120246, 9.669446, 0.018013], [0.116692, 9.635685, 2.954533], [0.116367, 9.631236, 5.903], [0.116538, 9.633017, 8.86049], [2.627203, 9.768842, 2.956494], [2.627364, 9.751842, 5.903], [2.615878, 9.761432, 8.86093], [1.343505, 11.660261, 1.459511], [1.340946, 11.658544, 4.42725], [1.33215, 11.651756, 7.377787], [1.564585, 3.794404, 1.46976], [1.564414, 3.792623, 4.42725], [1.564739, 3.797072, 7.375718], [1.568293, 3.830833, 10.312238], [4.063925, 3.922819, 1.469321], [4.075411, 3.913229, 4.42725], [4.07525, 3.930229, 7.373756], [-1.291213, 7.763732, 1.523459], [-1.257506, 7.763997, 4.42725], [-1.256476, 7.762205, 7.379297], [-1.278262, 7.768159, 10.302701], [1.265353, 7.887597, 1.514134], [1.253492, 7.884603, 4.42725], [1.255675, 7.883681, 7.3793], [1.481687, 0.025367, 1.461904], [1.47696, 0.018682, 4.42725], [1.474798, 0.010059, 7.388542], [1.471432, -0.036299, 10.371225], [2.909857, 3.966159, -0.014813], [2.908744, 3.966273, 2.952882], [2.910021, 3.966906, 5.903], [2.912827, 3.968643, 8.845196], [-0.088371, 7.706671, 2.961944], [-0.092116, 7.71032, 5.903], [-0.085864, 7.714374, 8.850781], [1.362183, 1.875761, 1.47947], [1.355932, 1.871707, 4.42725], [1.359676, 1.868058, 7.368307], [1.46478, 9.807256, 1.485055], [1.461974, 9.805519, 4.42725], [1.460697, 9.804886, 7.377369], [1.46181, 9.804772, 10.345064], [4.280007, 1.06244, -0.020481], [4.293265, 1.056536, 2.944451], [4.291152, 1.06268, 5.903], [4.274624, 1.040842, 8.863936], [-1.469747, 10.620086, 2.943569], [-1.473246, 10.614546, 5.903], [-1.477522, 10.600023, 8.863876], [-0.029475, 4.76141, 1.466374], [-0.025199, 4.775933, 4.42725], [-0.0217, 4.781473, 7.386682], [2.826577, 6.879455, 1.466314], [2.843104, 6.901293, 4.42725], [2.845218, 6.895149, 7.385799], [2.83196, 6.901053, 10.350732], [0.126856, 1.954668, 11.876005], [0.141374, 1.946877, 14.940475], [0.139707, 1.964598, 18.01852], [2.706495, 2.014697, 11.875424], [2.70448, 2.01182, 14.940475], [2.703818, 2.016077, 18.01682], [2.711695, 2.053322, 0.019107], [0.018492, 5.796156, 11.883648], [0.015856, 5.795228, 14.940475], [0.007039, 5.785949, 18.015962], [2.80428, 5.888551, 11.880491], [2.802049, 5.881998, 14.940475], [2.797662, 5.87123, 18.004385], [2.795845, 5.825132, -0.038528], [0.122639, 9.664226, 11.824195], [0.113426, 9.665405, 14.940475], [0.116198, 9.663278, 18.013177], [2.643247, 9.731448, 11.817683], [2.676532, 9.730349, 14.940475], [2.676888, 9.730279, 18.012666], [2.655215, 9.739728, 0.02771], [4.243892, -0.013481, 10.368778], [4.245709, 0.032617, 13.413306], [4.250096, 0.043384, 16.477216], [4.252327, 0.049938, 19.537199], [1.564245, 3.824665, 13.404513], [1.561473, 3.826792, 16.477216], [1.570686, 3.825613, 19.593496], [4.103262, 3.901115, 10.30254], [4.124935, 3.891666, 13.405025], [4.124579, 3.891736, 16.477216], [4.091294, 3.892835, 19.600008], [-1.30834, 7.803211, 13.39917], [-1.306673, 7.78549, 16.477216], [-1.321191, 7.793281, 19.541685], [1.263648, 7.891935, 10.311143], [1.255771, 7.85469, 13.40087], [1.256433, 7.850433, 16.477216], [1.258448, 7.85331, 19.542267], [-1.441008, 11.624562, 13.401729], [-1.432191, 11.633841, 16.477216], [-1.429555, 11.634769, 19.534043], [2.951026, 3.976806, 11.862968], [2.944127, 3.973445, 14.940475], [2.949863, 3.968361, 18.024701], [-0.125882, 7.703331, 11.859208], [-0.126221, 7.703781, 14.940475], [-0.126531, 7.70147, 18.015957], [-0.12908, 7.704039, -0.018578], [1.318967, 1.865426, 10.348829], [1.321516, 1.862857, 13.401734], [1.321826, 1.865168, 16.477216], [1.322165, 1.864718, 19.558482], [1.501816, 9.806974, 13.39299], [1.49608, 9.812058, 16.477216], [1.502979, 9.815419, 19.554722], [4.271522, 1.028477, 11.875321], [4.277087, 1.045911, 14.940475], [4.2797, 1.051252, 18.006469], [-1.473512, 10.605095, 11.875754], [-1.459182, 10.631315, 14.940475], [-1.456127, 10.624033, 18.006583], [-1.468301, 10.630108, -0.020563], [-0.020254, 4.791495, 10.350813], [-0.00808, 4.78542, 13.411107], [-0.011134, 4.792702, 16.477216], [-0.025465, 4.766482, 19.541936], [2.831653, 6.889865, 13.411222], [2.82904, 6.884524, 16.477216], [2.823475, 6.86709, 19.54237]]}}, "run_times": ["r²SCAN relaxation of a strained layer in the DFT code (20 atoms): 25 s on 16 vCPUs (AMD EPYC).", "r²SCAN bands and permittivity of a strained layer in the DFT code (20 atoms): 311 s on 16 vCPUs (AMD EPYC).", "r²SCAN, HSE06, dielectric-dependent hybrid and spin–orbit levels of a strained layer in the DFT code (20 atoms): 132 s on 16 vCPUs (AMD EPYC).", "r²SCAN relaxation of a strained layer in the DFT code (20 atoms): 23 s on 16 vCPUs (AMD EPYC).", "r²SCAN bands and permittivity of a strained layer in the DFT code (20 atoms): 113 s on 16 vCPUs (Intel Xeon).", "r²SCAN, HSE06, dielectric-dependent hybrid and spin–orbit levels of a strained layer in the DFT code (20 atoms): 43 s on 16 vCPUs (AMD EPYC).", "r²SCAN relaxation of the superlattice (140 atoms): 97 s on 16 vCPUs (AMD EPYC)."]}